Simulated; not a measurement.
{"formula": "CeSbN", "space_group": "P4/nmm", "property": "relaxed structure and formation energy", "method": {"name": "r²SCAN", "program": "dft", "known_error": "On compounds other than oxides and halides in our tests, it missed measured formation enthalpies by 0.06 eV per atom and volumes by 1.6% on average. Its competing phases and elements may have used any of our builds. Put on one zero, their energies agreed within 0.13 meV per atom in nine of ten, but about one magnetic run in fifty ended in another state."}, "notes": ["A learned potential took the relaxation's first steps, and DFT finished it. No distortion of lower symmetry was looked for, except any that an order of spins or orbitals brings, so the crystal may be unstable against one.", "The values with spin–orbit coupling rest on a further run, with no atom moved. All the others leave it out.", "The hull is built from a list of measured and predicted phases of these elements, in the same method. Most of those were relaxed by a learned potential and then loosely by DFT, which in a few left the potential's cell as it was.", "The states at the Fermi level are averaged over about 0.1 eV.", "The formation energy is relative to fcc Ce, rhombohedral Sb and N₂ molecules.", "Our list of phases has no other structure of this formula, so none was compared.", "r²SCAN leaves the 4f electron of trivalent Ce at the Fermi level, which can make an insulator a metal. A partly filled 4f shell has several states in r²SCAN, and a calculation can end in one that is up to 0.1 eV per atom above the lowest."], "caution": "Some of these results are doubtful; see the notes after them.", "values": {"formation_energy_eV_per_atom": -1.265, "energy_above_hull_meV_per_atom": 0, "cohesive_energy_eV_per_atom": 5.03, "band_gap_eV": 0.0, "states_at_fermi_level_per_eV_per_atom": 0.47, "unenhanced_sommerfeld_coefficient_mJ_per_K2_per_mol_of_atoms": 1.11, "density_g_per_cm3": 6.97, "volume_Å3_per_atom": 21.91, "magnetic_order": "none", "formation_energy_with_spin_orbit_eV_per_atom": -1.272, "band_gap_with_spin_orbit_eV": 0.0, "states_at_fermi_level_with_spin_orbit_per_eV_per_atom": 0.66, "dimensions_of_bonding": 3, "is_polar": false, "nearest_neighbours_Å": {"Ce–N": 2.3, "Sb–Sb": 3.05}, "neighbours": {"Ce": "4 N at 2.30 Å, 5 Sb (1 at 3.32 and 4 at 3.76 Å) and 4 Ce at 3.58 Å [1 more Sb at 4.47 Å]", "Sb": "4 Sb at 3.05 Å and 5 Ce (1 at 3.32 and 4 at 3.76 Å) [1 more Ce at 4.47 Å]", "N": "4 Ce at 2.30 Å [NCe₄ tetrahedron, angles 102 to 126°]"}, "lowest_mixture_of_other_formulas": [{"formula": "Ce4Sb3N4", "space_group": "Amm2", "share_of_atoms": 0.917, "formation_energy_eV_per_atom": -1.362, "structure_is_from": "Alexandria"}, {"formula": "Sb", "share_of_atoms": 0.083}], "energy_above_that_mixture_meV_per_atom": -16}, "structure": {"origin_choice": 2, "cell": {"a": 4.109, "c": 7.788}, "sites": [["Ce", "2c", 0.25, 0.25, 0.1339], ["Sb", "2c", 0.25, 0.25, 0.5602], ["N", "2a", 0.75, 0.25, 0]], "relaxed_in": "r²SCAN", "before_relaxation": {"source": "a calculated one from the Alexandria database", "space_group": "P4/nmm", "origin_choice": 2, "cell": {"a": 4.114, "c": 7.786}, "sites": [["Ce", "2c", 0.25, 0.25, 0.1349], ["Sb", "2c", 0.25, 0.25, 0.5639], ["N", "2a", 0.75, 0.25, 0]]}}, "notes_on_the_results": {"notes": ["Through its 4 N, Ce shares edges with 4 Ce, and corners with 4 Ce (Ce–N–Ce 126°). That count leaves out Sb.", "The relaxed crystal is itself among the listed phases, one from Alexandria.", "No lower state came from starting with parallel or opposed spins.", "Spin–orbit coupling's change in the states at the Fermi level is so large that it may come from a sharp peak in the density of states, and is then unreliable."]}, "run_times": {"relaxation_and_ground_state": ["The learned potential PET-MAD, first guess at the structure, which DFT may not use (6 atoms): 12 s on 4 vCPUs (Intel Xeon).", "r²SCAN single point, 11 runs: from 9 s (6 atoms, 294 k-points, light settings) to 41 s (12 atoms, 144 k-points, spin-polarised, light settings) on 4 vCPUs (Intel Xeon), summing to 3.8 min.", "r²SCAN single point (12 atoms, 144 k-points, spin-polarised, light settings): 6 s on 16 vCPUs (AMD EPYC).", "r²SCAN relaxation, 2 runs (6 atoms): 15 s (150 k-points, 5 steps) and 21 s (294 k-points, 6 steps) on 4 vCPUs (Intel Xeon).", "r²SCAN single point with band energies (6 atoms, 384 k-points, bands at 160 k-points): 25 s on 4 vCPUs (Intel Xeon).", "r²SCAN single point with density of states (6 atoms, 144 k-points, 1,152-point k-mesh for the density of states): 20 s on 4 vCPUs (Intel Xeon).", "r²SCAN+SOC single point with density of states (6 atoms, 144 k-points, 1,152-point k-mesh for the density of states): 54 s on 16 vCPUs (Intel Xeon).", "Together these used 37 vCPU-minutes."]}}